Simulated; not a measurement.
{"material": "amorphous B₅₆N₄₄ at 2.359 g/cm³", "family": "covalent amorphous films", "design": {"base": "B", "second": "N", "second_percent": 44, "third": null, "third_percent": 0, "fourth": null, "fourth_percent": 0, "packing": 68}, "nominal_atomic_percent": {"B": 56.0, "N": 44.0}, "method": "Learned potentials (NEPs) cooled 6 melts of about 100 atoms (starting temperature 3900 to 4500 K) at 8.5 to 38 K/ps, at the design's density. Of several coolings of each, the amorphous one of lowest energy was annealed by the learned potential PET-MAD. The amorphous ones were 6 from NEP89. r²SCAN+rVV10 then relaxed each glass's atoms at 0 K. Springs hindered gas molecules from forming while it was hot, and where there is Si they also hinder any O from bonding to C or H. The density is an input. So fast a quench leaves far more dangling bonds than a real film has, and the composition may really crystallise or unmix. VASP then calculated the cells in r²SCAN+rVV10 at one k-point, without spin. A learned potential proposes how the ions follow a strain or a field, and directions in which it slides are pinned. That can leave one cell's modulus a fifth too high. The moduli are Voigt's averages, an upper bound. Neighbours are counted within 0.4 Å of the sum of their covalent radii but not across four-membered rings, and their means are over the atoms other than hydrogen. The mean bond length averages each kind of bond's median, and leaves out bonds to hydrogen. The formation energy is from the elements' crystals and molecules, with no correction. The electrons' responses are plain r²SCAN's. The spectrum is of independent electrons on a finer mesh, with the empty bands raised by HSE06's shift. The index is at 633 nm, from ε∞ in a finite field, with that spectrum's dispersion.", "check_against_measurements": {"summary": "Against measurements on deposited films, at their measured densities, this method's mean error, and its root-mean-square error in a change, were: Young's modulus 15% high and 31% (9 cases, and 4 with no value); index 31% high and 76% (10 cases, and 7 with no value); dielectric constant κ 4% low and 23% (13 cases, and 1 with no value). Over amorphous materials of all sorts, they were 1% high and 2% for 50 bond lengths, and 1% high and 13% for 53 coordination numbers. The index did no better than predicting no change. No formation energy or thermal conductivity was compared.", "properties": {"Young's modulus": {"bar": "missed, with an error in a change of 31%, against a bar of 22% and 143% for predicting no change", "least_change_taken_as_resolved": "37%"}, "dielectric constant κ": {"bar": "missed, with an error in a change of 23%, against a bar of 15% and 40% for predicting no change", "least_change_taken_as_resolved": "27%"}, "mean bond length": {"bar": "missed, with an error in a change of 2.7% among films, against a bar of 2% and 22% for predicting no change", "least_change_taken_as_resolved": "4%"}, "mean coordination number": {"bar": "missed, with an error in a change of 13% (15% among films), against a bar of 10% and 69% for predicting no change", "least_change_taken_as_resolved": "17%"}}, "failed": {"refractive index": "an error in a change of 76%, against a bar of 3.5% and 18% for predicting no change"}}, "density_g_per_cm3": {"mean": 2.359, "standard_error": 0.0, "cells": 5}, "youngs_modulus_gpa": {"mean": 241.243, "standard_error": 5.285, "cells": 5}, "refractive_index": {"mean": 2.347, "standard_error": 0.063, "cells": 4}, "static_dielectric_constant": {"mean": 7.603, "standard_error": 0.187, "cells": 4}, "mean_coordination": {"mean": 3.28, "standard_error": 0.011, "cells": 5}, "mean_bond_length_angstrom": {"mean": 1.512, "standard_error": 0.004, "cells": 5}, "formation_energy_ev_per_atom": {"mean": -0.758, "standard_error": 0.01, "cells": 5}, "pressure_gpa": {"mean": 0.008, "standard_error": 1.213, "cells": 5}, "neighbours": {"B": {"B": {"number": 0.9, "median_distance_angstrom": 1.751}, "N": {"number": 2.479, "median_distance_angstrom": 1.469}}, "N": {"B": {"number": 3.155, "median_distance_angstrom": 1.469}}}, "notes_on_the_results": {"remarks": ["Cell 6 gave no relaxation. The relaxation stalled.", "HSE06's highest filled and lowest empty levels at Γ, which may be a defect's, lie 1.45, 1.92, 1.87, 1.30 eV apart in the cells. It puts the six levels on each side of the gap 0.74 eV further apart, on average, than r²SCAN does.", "The cells' own indices are 2.269, 2.508, 2.233, 2.376.", "These cells' mean spectrum absorbs at the index's wavelength (α is about 50,000 cm⁻¹), so that figure is the real part."]}, "run_times": ["melt and quenches on learned NEPs in LAMMPS, and an anneal on PET-MAD-S 1.6, 6 runs (100 atoms): 3,018 to 5,863 s each on 4 vCPUs (AMD EPYC, Intel Xeon).", "r²SCAN+rVV10 relaxation in VASP, 6 runs (100 atoms): 326 to 1,897 s each on 16 vCPUs (AMD EPYC, Intel Xeon).", "r²SCAN response to a field in VASP, 4 runs (100 atoms): 648 to 1,225 s each on 16 vCPUs (AMD EPYC).", "r²SCAN+rVV10 force constants in VASP, 4 runs (100 atoms): 297 to 523 s each on 16 vCPUs (AMD EPYC, Intel Xeon).", "r²SCAN+rVV10 elastic constants in VASP, 5 runs (100 atoms): 620 to 875 s each on 16 vCPUs (AMD EPYC).", "HSE06 levels in VASP, 4 runs (100 atoms): 44 to 73 s each on 16 vCPUs (AMD EPYC).", "r²SCAN optical spectrum in VASP, 4 runs (100 atoms): 147 to 400 s each on 16 vCPUs (AMD EPYC).", "r²SCAN response to a field in VASP (again, by damped steps, as the Born charges had missed their sum rule) (100 atoms): 1,436 s on 16 vCPUs (AMD EPYC)."]}